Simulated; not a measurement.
{"material": "amorphous SiO₂/largely crystalline HfO₂ with an oxide layer of 75% W and 25% Rb", "family": "dipole layers between amorphous silica and largely crystalline hafnia", "design": {"dopant": "W", "codopant": "Rb", "share": 25}, "added_cations_1e14_per_cm2": {"Rb": 1.81, "W": 5.44}, "method": "Learned potentials made this structure. NEP89 quenched the two films, and PET-MAD relaxed them, and then, with every mass set to 25 u, melted the middle of the stack at 5000 K, held it at 3200 K for 4.5 ps, cooled it to 1400 K in 9 ps and then to 100 K, and relaxed it. r²SCAN at 500 eV (PAW, Γ point, dipole correction) then relaxed it for up to 12 steps, towards 0.12 eV/Å. Atoms tagged 0 stayed where the potentials put them, and those tagged 2 moved as one body. The undoped stacks' and crystalline oxides' values were calculated beforehand in the DFT code, with the same PAW files. A threshold shift is the vacuum step of a blank, which is the same stack with a layer of HfO₂, less this stack's.", "check_against_measurements": "This method missed its check: for six elements, differences between mean shifts were 0.32 V off, where 0.25 was allowed and predicting no change gives 0.44. That supports a large change's direction, and not its size. The other quantities are unchecked. No measured shift was compared for Rb. No measured shift was compared for W.", "limits": "There is no silicon channel, gate metal or fixed charge, and the layer was put at the interface by hand. The potentials have no explicit long-range electrostatics. PET-MAD's energies favour large dipoles more than r²SCAN's do, so it probably exaggerates differences between layers. The slab's free faces can set its gap. The melt's height is fixed by an assumed volume for each oxide, which the added thickness mostly repeats.", "note": "This is one small glass. Its step scatters from glass to glass by 0.6 to 1.2 V, depending on the layer, so only the mean of many is a prediction. A state's shares are as the DFT code divides it among the atoms, and another division would give other shares.", "zero_of_the_shifts": "The blank only adds HfO₂ to HfO₂, which should shift nothing, yet its vacuum step lies 0.26 ± 0.05 V from that of the stack with no layer, for an unknown cause. So the zero of these shifts is unsure by about that much, and those from the blank were mostly more negative than the measured ones.", "threshold_shift_of_all_cells_V": {"mean": -0.943, "standard_error": 0.091, "cells": 125, "mean_from_the_stack_with_no_layer": -0.665}, "r2SCAN": {"vacuum_step_hafnia_less_silica_eV": -0.765, "slab_gap_eV": 3.203, "highest_filled_state_shares": {"O": 0.96, "Si": 0.0, "Hf": 0.04, "W": 0.0, "Rb": 0.0}, "lowest_empty_state_shares": {"O": 0.38, "Si": 0.0, "Hf": 0.07, "W": 0.55, "Rb": 0.0}, "threshold_shift_V": -0.525, "largest_force_left_eV_per_angstrom": 0.361, "dopants": {"Rb": {"effective_coordination_number": 7.25, "oxygen_bond_angstrom": 3.062, "share_of_its_oxygens_on_Si": 0.2, "share_of_its_oxygens_on_Hf": 0.47}, "W": {"effective_coordination_number": 4.53, "oxygen_bond_angstrom": 1.838, "share_of_its_oxygens_on_Si": 0.0, "share_of_its_oxygens_on_Hf": 0.75}}, "Si_O_Si_bridges": 48, "oxygens_on_one_Si": 0, "O_O_bonds": 0}, "structure_from_the_learned_potentials": {"cell_angstrom": [10.5, 10.5, 30.0], "elements": "O O O Si O Si Si Si Si O O O Si O O Si O O Si O Si O O Si O Si O Si O Si O O O O O Si O O Si O Si O O O O O O Si O O O O O O O Si O Si Si Si Si O Si O O O O O Si O O O O Hf O Hf Hf O O O O O O O O O Hf Hf O O O Hf O Hf O O O O Hf O Hf O O O Hf O Hf Hf O O O O Hf Hf Hf O Hf Hf O Hf O O O Hf Hf Hf O O O Hf O Hf O O O O O O O O Hf O O O O O W O O W O O Rb O W W O O O O O O O O O O O O W Rb W", "tags": "101001111001011111000011000010001111110101010010000100011110101101010100221221221222211121211122222122112111212212211112111122121221112121111222111111111111111111111111111", "positions_angstrom": [[2.897, 5.325, 9.894], [8.64, 5.703, 7.296], [2.193, 9.795, 8.923], [5.654, 4.928, 6.486], [6.681, 10.021, 8.595], [5.95, 0.93, 8.85], [0.638, 4.211, 11.593], [2.526, 6.355, 11.118], [1.632, 4.822, 8.976], [6.353, 4.644, 7.932], [8.553, 8.902, 7.177], [1.274, 2.801, 11.984], [1.719, 0.686, 8.277], [8.139, 0.986, 11.781], [8.117, 6.206, 11.634], [9.175, 10.365, 11.168], [4.608, 0.641, 9.724], [0.161, 0.395, 11.494], [2.967, 1.622, 5.707], [2.766, 3.223, 5.396], [8.082, 9.222, 8.675], [2.188, 3.916, 7.765], [7.933, 7.834, 9.507], [1.389, 1.41, 11.176], [8.873, 7.211, 5.148], [7.969, 4.474, 8.142], [9.904, 9.843, 5.136], [2.728, 4.519, 6.35], [9.612, 4.215, 12.085], [0.227, 0.651, 5.677], [0.451, 7.987, 6.518], [4.494, 1.259, 5.214], [6.836, 1.943, 9.756], [9.067, 10.194, 9.545], [8.337, 4.493, 9.689], [2.786, 8.329, 9.126], [1.416, 1.623, 9.557], [6.277, 7.902, 11.525], [8.563, 2.838, 5.754], [2.84, 0.92, 11.668], [8.208, 5.837, 5.725], [5.516, 1.478, 12.012], [2.876, 1.287, 7.302], [7.19, 3.538, 11.833], [8.455, 3.114, 7.368], [5.592, 3.574, 5.62], [1.487, 5.533, 12.056], [9.53, 8.482, 5.964], [0.432, 0.506, 7.293], [6.58, 5.996, 5.677], [1.726, 0.815, 5.015], [1.902, 7.654, 10.336], [4.114, 5.325, 6.611], [0.811, 6.047, 8.304], [7.326, 1.817, 5.339], [7.817, 7.702, 11.127], [4.452, 9.556, 11.958], [4.35, 0.554, 11.334], [4.733, 8.13, 11.244], [1.43, 6.865, 7.052], [6.926, 1.999, 11.373], [1.761, 5.754, 5.901], [8.274, 4.641, 11.293], [0.563, 4.173, 9.968], [8.563, 4.352, 5.069], [3.834, 6.931, 11.906], [5.712, 1.647, 7.453], [4.324, 8.256, 9.671], [5.797, 2.002, 5.882], [8.749, 8.889, 11.764], [2.737, 7.598, 7.682], [9.898, 2.016, 5.373], [8.129, 3.023, 23.171], [9.603, 10.022, 24.556], [7.869, 10.09, 19.891], [9.605, 3.022, 24.556], [1.766, 8.272, 23.453], [2.964, 9.985, 18.702], [0.399, 4.77, 24.924], [2.879, 6.522, 23.168], [6.077, 6.036, 16.973], [5.6, 6.524, 22.974], [8.458, 1.273, 24.984], [3.207, 4.772, 24.982], [8.127, 6.525, 23.172], [1.14, 7.307, 18.974], [5.996, 9.916, 20.803], [2.679, 9.881, 20.768], [0.398, 8.273, 24.927], [6.875, 4.995, 21.27], [5.599, 10.022, 22.975], [0.615, 6.562, 20.761], [3.938, 7.58, 17.455], [7.83, 6.776, 20.188], [0.352, 3.021, 22.968], [5.647, 1.272, 24.931], [2.881, 3.022, 23.168], [8.458, 8.274, 24.985], [4.353, 3.021, 24.558], [0.799, 9.902, 19.853], [7.016, 1.274, 23.46], [3.206, 1.273, 24.981], [7.782, 3.245, 19.389], [1.213, 7.343, 16.486], [7.018, 4.773, 23.458], [5.793, 6.655, 19.492], [2.397, 3.104, 20.535], [9.683, 9.974, 20.932], [0.35, 10.021, 22.969], [0.884, 3.334, 19.371], [0.35, 6.523, 22.969], [8.459, 4.775, 24.984], [4.5, 6.43, 20.945], [7.014, 8.274, 23.461], [1.768, 4.771, 23.453], [1.967, 1.282, 21.354], [2.444, 6.1, 17.754], [1.164, 9.065, 17.942], [3.158, 5.96, 19.598], [4.35, 10.022, 24.559], [7.652, 7.716, 18.337], [9.426, 1.328, 20.177], [1.501, 10.288, 16.326], [9.746, 3.976, 18.541], [1.767, 1.273, 23.452], [9.603, 6.523, 24.556], [4.334, 3.93, 20.687], [5.648, 4.772, 24.928], [6.273, 8.615, 16.285], [4.351, 6.521, 24.558], [5.602, 3.022, 22.974], [8.293, 9.142, 16.652], [4.333, 0.555, 20.553], [3.498, 4.896, 16.484], [3.205, 8.272, 24.98], [1.711, 8.163, 21.445], [0.398, 1.273, 24.924], [4.251, 8.428, 21.008], [5.511, 9.387, 18.786], [6.784, 1.307, 21.425], [6.137, 3.148, 20.771], [2.878, 10.023, 23.169], [8.127, 10.023, 23.172], [5.646, 8.272, 24.933], [9.284, 2.144, 17.709], [1.18, 9.614, 13.648], [8.078, 1.39, 18.87], [6.008, 1.641, 19.018], [9.062, 7.46, 15.76], [5.728, 7.808, 17.797], [1.65, 4.858, 21.39], [9.144, 10.171, 15.114], [8.396, 2.888, 14.814], [0.756, 5.021, 17.441], [10.184, 6.079, 16.112], [5.268, 4.724, 16.004], [9.462, 5.53, 19.913], [4.473, 0.641, 16.732], [0.479, 1.747, 14.43], [8.906, 4.988, 16.899], [6.916, 8.167, 21.396], [9.794, 9.394, 17.841], [10.495, 5.329, 14.616], [5.974, 3.19, 16.402], [7.544, 0.372, 17.438], [9.464, 7.926, 20.832], [5.547, 5.023, 14.325], [3.314, 2.29, 18.715], [0.428, 0.078, 14.873], [3.719, 8.967, 14.773], [4.326, 0.855, 18.427]]}, "structure_after_r2SCAN": {"cell_angstrom": [10.5, 10.5, 30.0], "elements": "O O O Si O Si Si Si Si O O O Si O O Si O O Si O Si O O Si O Si O Si O Si O O O O O Si O O Si O Si O O O O O O Si O O O O O O O Si O Si Si Si Si O Si O O O O O Si O O O O Hf O Hf Hf O O O O O O O O O Hf Hf O O O Hf O Hf O O O O Hf O Hf O O O Hf O Hf Hf O O O O Hf Hf Hf O Hf Hf O Hf O O O Hf Hf Hf O O O Hf O Hf O O O O O O O O Hf O O O O O W O O W O O Rb O W W O O O O O O O O O O O O W Rb W", "tags": "101001111001011111000011000010001111110101010010000100011110101101010100221221221222211121211122222122112111212212211112111122121221112121111222111111111111111111111111111", "positions_angstrom": [[2.913, 5.347, 9.876], [8.64, 5.703, 7.296], [2.196, 9.788, 8.907], [5.654, 4.928, 6.486], [6.681, 10.021, 8.595], [5.956, 0.935, 8.855], [0.67, 4.177, 11.632], [2.549, 6.352, 11.127], [1.644, 4.827, 8.982], [6.353, 4.644, 7.932], [8.553, 8.902, 7.177], [1.171, 2.711, 12.038], [1.719, 0.686, 8.277], [8.203, 0.988, 11.775], [8.112, 6.2, 11.628], [9.204, 10.331, 11.166], [4.618, 0.648, 9.731], [0.212, 0.267, 11.557], [2.967, 1.622, 5.707], [2.766, 3.223, 5.396], [8.082, 9.222, 8.675], [2.188, 3.916, 7.765], [7.931, 7.83, 9.497], [1.394, 1.344, 11.207], [8.873, 7.211, 5.148], [7.969, 4.474, 8.142], [9.904, 9.843, 5.136], [2.728, 4.519, 6.35], [9.642, 4.271, 12.1], [0.227, 0.651, 5.677], [0.451, 7.987, 6.518], [4.494, 1.259, 5.214], [6.867, 1.924, 9.757], [9.087, 10.177, 9.546], [8.374, 4.501, 9.68], [2.791, 8.327, 9.125], [1.383, 1.578, 9.585], [6.285, 7.891, 11.518], [8.563, 2.838, 5.754], [2.872, 0.937, 11.668], [8.208, 5.837, 5.725], [5.564, 1.457, 12.012], [2.876, 1.287, 7.302], [7.227, 3.529, 11.801], [8.455, 3.114, 7.368], [5.592, 3.574, 5.62], [1.562, 5.478, 12.073], [9.53, 8.482, 5.964], [0.432, 0.506, 7.293], [6.58, 5.996, 5.677], [1.726, 0.815, 5.015], [1.923, 7.651, 10.345], [4.114, 5.325, 6.611], [0.811, 6.047, 8.304], [7.326, 1.817, 5.339], [7.821, 7.689, 11.113], [4.477, 9.547, 11.94], [4.38, 0.552, 11.348], [4.746, 8.135, 11.215], [1.43, 6.865, 7.052], [6.964, 1.991, 11.375], [1.761, 5.754, 5.901], [8.303, 4.636, 11.29], [0.623, 4.148, 10.002], [8.563, 4.352, 5.069], [3.899, 6.892, 11.868], [5.712, 1.647, 7.453], [4.337, 8.261, 9.647], [5.797, 2.002, 5.882], [8.748, 8.871, 11.766], [2.737, 7.598, 7.682], [9.898, 2.016, 5.373], [8.827, 1.758, 23.232], [10.301, 8.757, 24.616], [8.607, 8.826, 19.944], [10.303, 1.757, 24.617], [2.464, 7.007, 23.513], [3.703, 8.716, 18.727], [1.097, 3.505, 24.984], [3.577, 5.257, 23.229], [6.896, 4.814, 16.942], [6.298, 5.259, 23.035], [9.156, 0.009, 25.045], [3.904, 3.507, 25.043], [8.825, 5.26, 23.233], [1.814, 6.097, 18.977], [6.739, 8.658, 20.852], [3.402, 8.624, 20.809], [1.096, 7.008, 24.987], [7.57, 3.753, 21.319], [6.296, 8.758, 23.036], [1.414, 5.299, 20.795], [4.722, 6.279, 17.5], [8.59, 5.522, 20.23], [1.05, 1.757, 23.029], [6.345, 0.007, 24.992], [3.579, 1.758, 23.228], [9.156, 7.01, 25.045], [5.05, 1.756, 24.619], [1.535, 8.646, 19.869], [7.714, 0.009, 23.52], [3.903, 0.008, 25.042], [8.523, 1.992, 19.447], [2.07, 6.05, 16.51], [7.715, 3.508, 23.519], [6.522, 5.389, 19.498], [3.116, 1.834, 20.609], [10.433, 8.699, 20.982], [1.048, 8.756, 23.03], [1.638, 2.098, 19.414], [1.048, 5.258, 23.03], [9.157, 3.51, 25.044], [5.302, 5.218, 21.026], [7.712, 7.009, 23.522], [2.466, 3.506, 23.513], [2.69, 0.006, 21.412], [3.217, 4.86, 17.908], [1.914, 7.839, 17.942], [3.759, 4.838, 19.835], [5.048, 8.757, 24.62], [8.417, 6.473, 18.376], [10.178, 0.063, 20.22], [2.261, 8.907, 16.185], [10.516, 2.755, 18.572], [2.465, 0.008, 23.513], [10.301, 5.258, 24.616], [5.052, 2.657, 20.692], [6.345, 3.507, 24.989], [7.043, 7.393, 16.314], [5.048, 5.256, 24.619], [6.3, 1.757, 23.035], [9.063, 7.945, 16.644], [5.072, -0.722, 20.593], [4.326, 3.468, 16.93], [3.903, 7.007, 25.041], [2.416, 6.929, 21.503], [1.096, 0.008, 24.984], [4.993, 7.188, 21.075], [6.248, 8.131, 18.821], [7.514, 0.049, 21.478], [6.859, 1.886, 20.824], [3.576, 8.758, 23.229], [8.825, 8.758, 23.232], [6.344, 7.007, 24.994], [10.044, 0.918, 17.772], [1.803, 8.385, 13.429], [8.835, 0.15, 18.925], [6.739, 0.4, 19.067], [9.912, 6.249, 15.806], [6.518, 6.561, 17.83], [2.339, 3.556, 21.468], [9.894, 8.973, 15.094], [9.308, 1.755, 14.794], [1.541, 3.788, 17.495], [11.016, 4.851, 16.132], [5.965, 3.494, 16.096], [10.221, 4.282, 19.953], [5.227, -0.581, 16.771], [1.316, 0.492, 14.378], [9.722, 3.766, 16.906], [7.617, 6.875, 21.44], [10.556, 8.201, 17.83], [11.316, 4.101, 14.621], [6.854, 2.002, 16.216], [8.296, -0.869, 17.496], [10.203, 6.664, 20.878], [5.804, 3.942, 14.429], [4.027, 0.99, 18.783], [1.183, -1.189, 14.76], [4.479, 7.638, 14.786], [5.069, -0.41, 18.469]]}, "run_times": ["melt and quench of 2 cells with the learned potential PET-MAD, 64 runs (171 atoms): 2,789 to 5,677 s each on 4 vCPUs (AMD EPYC, Intel Xeon).", "r²SCAN relaxation, 128 runs (171 atoms): 146 to 1,477 s each on 16 vCPUs (AMD EPYC, Intel Xeon).", "HSE06 single point, 4 runs (171 atoms): 483 to 1,180 s each on 16 vCPUs (AMD EPYC, Intel Xeon)."]}